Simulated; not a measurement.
{"formula": "BeZnSn2As4", "space_group": "I-42m", "property": "effective masses", "method": {"name": "r²SCAN without spin–orbit coupling or phonons, as the bare bands' conductivity masses, averaged over each edge's carriers at 300 K", "program": "The DFT code and BoltzTraP2 26.3.1", "known_error": "In our tests against HSE06 with spin–orbit coupling, r²SCAN's mean masses were 8% off for the electrons of 12 semiconductors and 13% off for the holes of nine, which were mostly too light."}, "notes": ["A carrier's mass is the harmonic mean over directions.", "The distance to the next band is the least at one k-point, among the states within 0.1 eV of the edge.", "Spin–orbit coupling on its heavy atoms can change the masses markedly.", "Spin–orbit coupling splits a degenerate valence top, and can make the holes' density-of-states mass lighter.", "Coordinates of k are in the reciprocal axes of the conventional cell.", "The remaining notes are on the crystal's structure and ground state.", "With spin–orbit coupling a gap in r²SCAN is usually too narrow, so it needn't be nearer the real one than the gap without."], "caution": "The crystal's structure or ground state is in some doubt; see the notes after the results.", "values": {"electron_mass_mₑ": 0.14, "electron_masses_by_direction_mₑ": {"in the ab plane": 0.14, "along c": 0.15}, "electron_density_of_states_mass_mₑ": 0.22, "effective_density_of_conduction_states_at_300_K_per_cm3": 2.7e+18, "conduction_bottom_at": "zone-boundary point k = (0.5, 0.5, 0)", "distance_to_the_next_conduction_band_eV": 1.78, "hole_mass_mₑ": 0.31, "hole_masses_by_direction_mₑ": {"in the ab plane": 0.3, "along c": 0.35}, "hole_density_of_states_mass_mₑ": 0.67, "effective_density_of_valence_states_at_300_K_per_cm3": 1.4e+19, "valence_top_at": "Γ", "distance_to_the_next_valence_band_eV": 0.0}, "structure": {"cell": {"a": 5.781, "c": 11.359}, "sites": [["Be", "2a", 0, 0, 0], ["Zn", "2b", 0, 0, 0.5], ["Sn", "4d", 0, 0.5, 0.25], ["As", "8i", 0.2364, 0.2364, 0.1066]], "relaxed_in": "r²SCAN", "starting_structure": "a calculated one from the Alexandria database"}, "ground_state": {"method": "r²SCAN", "program": "dft", "energy_above_hull_meV_per_atom": 4, "magnetic_order": "none"}, "notes_on_the_results": {"notes": ["Two bands meet at the valence top.", "The remaining notes are on the crystal's structure and ground state.", "In r²SCAN, a gap as narrow as this crystal's is often half the real one, or less."]}, "run_times": {"this_property": ["r²SCAN single point with band energies, 2 runs (8 atoms, 147 k-points): 16 s (bands at 30 k-points) and 33 s (bands at 138 k-points) on 4 vCPUs (AMD EPYC).", "r²SCAN single point with band energies, 4 runs (8 atoms, 147 k-points): from 17 s (bands at 255 k-points) to 21 s (bands at 320 k-points) on 16 vCPUs (AMD EPYC), summing to 74 s.", "BoltzTraP2, band interpolation and Boltzmann transport (8 atoms, 4 bands, 637 irreducible k-points): 17 s on 4 vCPUs (AMD EPYC).", "Together these used 24 vCPU-minutes."]}}